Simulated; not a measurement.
{"material": "amorphous Ta₅₇Zr₄₃ oxide", "nominal_atomic_percent": {"O": 69.56, "Ta": 17.35, "Zr": 13.09}, "how_its_cells_were_made": "The learned potential PET-MAD-S 1.6 cooled 6 melts of about 101 atoms (starting temperature 4000 to 4500 K) at 89 to 98 K/ps, with its pressure corrected to DFT's, to 45% of their starting temperature, and then to 300 K in a few ps. VASP, in r²SCAN+rVV10 without spin, then relaxed each glass's atoms and volume at 0 K. Springs kept the hot anions from pairing. So fast a quench leaves more disorder than a real glass has, and the composition may really crystallise or unmix.", "cell": "Number 6 of 6. One cell's values scatter about the glass's.", "atoms_in_the_cell": {"O": 71, "Ta": 18, "Zr": 13}, "structure": {"method": "A learned potential's quench, last relaxed in r²SCAN+rVV10 by our DFT code.", "cubic_cell_side_angstrom": 10.993, "positions_angstrom": {"O": [[4.93, 4.83, 10.69], [6.2, 0.81, 6.27], [7.47, 4.38, 1.6], [10.05, 3.88, 10.05], [0.68, 4.11, 3.97], [9.98, 4.39, 1.58], [8.54, 9.82, 8.48], [5.2, 5.62, 8.13], [9.65, 9.93, 0.64], [3.79, 9.7, 5.26], [4.88, 3.79, 6.66], [2.02, 8.85, 9.9], [4.38, 9.72, 8.18], [7.11, 2.99, 9.87], [6.99, 9.48, 3.13], [1.46, 9.19, 7.46], [4.55, 5.47, 4.31], [4.59, 3.77, 2.13], [6.64, 8.13, 9.17], [7.17, 0.94, 3.89], [10.24, 8.26, 9.69], [6.67, 3.4, 4.51], [0.85, 8.17, 1.02], [8.76, 7.61, 4.72], [10.87, 9.12, 5.16], [9.12, 1.31, 10.21], [4.58, 10.53, 2.77], [0.35, 1.45, 3.79], [1.87, 7.71, 3.87], [2.22, 10.64, 3.25], [5.76, 7.34, 0.59], [2.4, 2.16, 2.58], [1.15, 6.17, 10.11], [9.6, 1.83, 1.77], [4.18, 1.31, 4.62], [10.93, 1.71, 7.91], [2.03, 2.71, 5.81], [3.78, 7.23, 9.68], [6.99, 6.53, 2.94], [3.88, 2.04, 0.32], [1.4, 0.05, 0.54], [0.08, 10.56, 9.11], [4.95, 2.63, 8.8], [6.52, 9.24, 5.81], [0.26, 6.28, 5.66], [3.77, 7.36, 6.83], [2.68, 5.07, 6.4], [6.53, 6.45, 5.72], [7.06, 1.54, 1.01], [9.53, 10.42, 3.39], [2.81, 3.88, 9.65], [8.8, 5.12, 4.07], [9.23, 1.55, 5.21], [4.73, 10.65, 0.27], [4.98, 8.11, 3.53], [6.49, 0.24, 9.07], [3.37, 8.62, 1.48], [9.23, 7.13, 7.27], [8.54, 6.98, 0.71], [8.12, 1.76, 7.51], [2.67, 1.21, 8.09], [10.04, 4.14, 6.33], [7.21, 5.44, 9.45], [1.11, 4.03, 7.93], [10.33, 6.93, 2.68], [2.87, 5.78, 1.16], [1.41, 3.6, 0.62], [1.36, 0.23, 5.68], [10.09, 10.64, 6.79], [7.49, 4.03, 6.88], [7.23, 9.81, 0.62]], "Ta": [[7.45, 2.06, 5.6], [4.49, 5.64, 6.15], [3.49, 3.98, 0.62], [3.11, 8.44, 8.21], [0.35, 9.64, 10.87], [10.42, 0.13, 4.82], [1.16, 0.31, 7.6], [6.34, 3.97, 8.38], [2.39, 1.42, 4.36], [9.29, 0.77, 8.5], [8.82, 5.77, 2.22], [6.94, 7.86, 4.4], [3.26, 9.01, 3.68], [0.04, 7.51, 4.29], [2.4, 7.39, 0.3], [5.7, 6.46, 9.94], [0.83, 4.38, 9.81], [0.81, 4.36, 5.85]], "Zr": [[5.54, 9.11, 1.53], [3.17, 0.41, 1.38], [8.65, 5.62, 6.01], [8.36, 8.51, 10.52], [8.61, 3.05, 0.36], [6.02, 4.62, 3.14], [8.24, 0.14, 1.98], [5.72, 1.41, 10.44], [0.3, 2.96, 2.34], [5.66, 10.78, 4.57], [10.24, 8.71, 7.7], [3.18, 3.19, 7.74], [6.43, 9.75, 7.88]]}}, "density": {"method": "The volume that VASP's r²SCAN+rVV10 gave after the learned potential's quench.", "known_error": "It was 4% from the measured density (root mean square) in 45 oxide glasses and dense films.", "g_per_cm3": 6.97}, "thermal_conductivity": {"method": "Calculated by the harmonic theory of Allen and Feldman, in r²SCAN+rVV10 without spin, by our plane-wave PAW DFT code. That relaxed the cell's atoms again at its volume, to 0.003 eV/Å, and found its force constants by perturbation theory, at 500 eV and Γ. They were interpolated to 4×4×4 wavevectors, with the long-ranged forces of the Born charges. A mode's diffusivity sums its couplings to the others by the heat flux, and we gave that sum's delta function a Gaussian's standard deviation of 1.1 meV, which is four spacings of the lower half of the modes. The modes have Bose–Einstein statistics, and the structure is frozen at every temperature. Anharmonicity, the long free paths of sound waves, any electrons' heat and a film's interfaces are left out.", "known_error": "It usually reads low, and it failed its check on films. For about 55 bulk oxide glasses at room temperature, it gave a median 0.8 of the measured value, and 0.65 to 1.1 for eight in ten. About a quarter of those were measured as diffusivities, which we multiplied by our own heat capacities. For 19 oxide and nitride films the median was 0.8 too, but that range was 0.5 to 1.6, and it predicted the changes between one laboratory's films no better than assuming none. In–Zn and In–Ga–Zn oxides read 0.45 to 0.75, and no oxide of Hf or Zr could be checked. Other temperatures are nearly unchecked, and the cold values can be much lower still, as Si₃N₄'s was at 100 K.", "at_300_k_w_per_m_k": 0.841, "along_x_y_and_z_at_300_k_w_per_m_k": [0.854, 0.865, 0.805], "by_temperature_w_per_m_k": {"100 K": 0.408, "150 K": 0.569, "200 K": 0.688, "250 K": 0.777, "300 K": 0.841, "400 K": 0.925, "500 K": 0.973, "600 K": 1.0}}, "dielectric_response": {"method": "Perturbation theory in r²SCAN+rVV10 by our DFT code, on a shifted 2×2×2 mesh, with the ions' part from the harmonic modes at Γ. One soft mode can dominate that part in a cell.", "known_error": "These weren't themselves checked against measurements. In 356 oxide cells both constants were a median 2% above those of a method in VASP, whose static constant erred by about 25% against measured oxides. That one was 1.6 to 1.8 times too high for five of nine films with much La or Zr, and only 0.4 to 0.6 of the four highest measured constants, those of Nb₂O₅, SrTa₂O₆, LaLuO₃ and a bismuth borate.", "electronic_dielectric_constant": 4.53, "static_dielectric_constant": 22.9, "mean_born_charges_e": {"O": -2.52, "Ta": 6.04, "Zr": 5.38}}, "run_times": ["r²SCAN+rVV10 relaxation, perturbation theory with a field and Allen–Feldman sums in our DFT code (102 atoms): 574 s on 16 vCPUs (AMD EPYC)."]}